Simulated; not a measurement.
{"formula": "CaPtF6", "space_group": "R-3", "property": "Seebeck coefficient against doping and temperature", "of": {"carriers": "electrons"}, "method": {"name": "Boltzmann equation at a constant relaxation time, on HSE06's bands with spin–orbit coupling, as our own script fitted them to its levels and r²SCAN's", "program": "The DFT code and BoltzTraP2 26.3.1"}, "notes": ["BoltzTraP2 interpolated the bands from 60 k-points that symmetry leaves distinct, and misses further points near the edges by about 1 meV.", "Each mass is that of one parabolic band with as many electrons and the same conductivity or Seebeck coefficient.", "The values without an axis are for grains of all orientations side by side.", "While one sign of carrier conducts, the coefficient depends on how the relaxation time changes with energy, and not on its length. The second set of values has scattering in proportion to the density of states, which in doped crystals missed measurements by more, nearly always falling short, and sometimes had the wrong sign.", "Doping only moves the Fermi level in the static crystal's bands, which is crude at 10²¹ per cm³. Phonon drag and polarons are left out, and whether the crystal can be so doped or so heated isn't calculated.", "The remaining notes are on the crystal's structure and ground state.", "In our tests on compounds of Rh, Ir, Pd, Pt or Au with oxygen or a halogen, the gap in r²SCAN was typically 30 to 50% narrower than HSE06's, which may itself be too wide.", "With spin–orbit coupling a gap in r²SCAN is usually too narrow, so it needn't be nearer the real one than the gap without."], "caution": "Some of these results are doubtful; see the notes after them.", "structure": {"cell": {"a": 5.222, "c": 14.867}, "sites": [["Ca", "3a", 0, 0, 0], ["Pt", "3b", 0, 0, 0.5], ["F", "18f", 0.0329, 0.3673, 0.2437]], "relaxed_in": "r²SCAN", "starting_structure": "a measured one from the Crystallography Open Database"}, "values": {"net_doping_per_cm3": [1e+18, 1e+19, 1e+20, 1e+21], "seebeck_coefficient_microvolt_per_K": {"300 K": [-803, -604, -407, -214], "600 K": [-862, -664, -466, -267], "900 K": [-881, -683, -484, -285]}, "seebeck_coefficient_with_scattering_by_density_of_states_microvolt_per_K": {"300 K": [-732, -534, -337, -152], "600 K": [-825, -626, -428, -233], "900 K": [-860, -662, -463, -265]}, "seebeck_coefficient_by_axis_microvolt_per_K": {"a": {"300 K": [-798, -600, -402, -210], "600 K": [-860, -661, -463, -265], "900 K": [-880, -681, -483, -283]}, "c": {"300 K": [-810, -612, -414, -222], "600 K": [-867, -669, -470, -272], "900 K": [-884, -686, -487, -287]}}, "conductivity_over_relaxation_time_1e18_per_ohm_m_s": {"300 K": [0.005, 0.05, 0.49, 4.5], "600 K": [0.003, 0.03, 0.3, 2.9], "900 K": [0.0021, 0.021, 0.21, 2.1]}, "conductivity_over_relaxation_time_by_axis_1e18_per_ohm_m_s": {"a": {"300 K": [0.0049, 0.049, 0.48, 4.4], "600 K": [0.0029, 0.029, 0.29, 2.7], "900 K": [0.002, 0.02, 0.2, 1.9]}, "c": {"300 K": [0.0052, 0.052, 0.51, 4.8], "600 K": [0.0033, 0.033, 0.33, 3.2], "900 K": [0.0024, 0.024, 0.24, 2.3]}}, "fermi_level_above_the_conduction_band_bottom_eV": {"300 K": [-0.18, -0.12, -0.06, 0.0], "600 K": [-0.43, -0.31, -0.19, -0.07], "900 K": [-0.69, -0.51, -0.33, -0.15]}, "conductivity_mass_in_electron_masses": {"300 K": [5.7, 5.7, 5.7, 6.2], "600 K": [9.3, 9.3, 9.4, 9.8], "900 K": [13, 13, 13, 14]}, "seebeck_mass_in_electron_masses": {"300 K": [11, 11, 11, 11], "600 K": [8.7, 8.7, 8.7, 8.4], "900 K": [6.7, 6.7, 6.7, 6.5]}, "highest_power_factor_over_relaxation_time_1e10_W_per_m_K2_s": {"300 K": 21, "600 K": 20, "900 K": 17}, "doping_at_that_power_factor_per_cm3": {"300 K": 1e+21, "600 K": 1e+21, "900 K": 1e+21}, "seebeck_coefficient_at_that_power_factor_microvolt_per_K": {"300 K": -214, "600 K": -267, "900 K": -285}, "gap_of_these_bands_eV": 4.71}, "ground_state": {"method": "r²SCAN", "program": "dft", "energy_above_hull_meV_per_atom": 0, "magnetic_order": "none"}, "notes_on_the_results": {"notes": ["The electrons are so heavy that they may hop rather than move in bands, which the calculation assumes.", "The bands are r²SCAN's, corrected by a fit to HSE06's own levels at 53 k-points. Near the edges the fit misses a point that is left out of it by about 1 meV, on average.", "The bands have a gap of 4.71 eV, against a gap of 3.00 eV in r²SCAN with spin–orbit coupling.", "Within 0.3 eV of their bottom, the conduction bands have minima at the zone-boundary point k = (0, 0.5, 1) (3 valleys), at Γ (one valley, 0.07 eV higher) and at the zone-boundary point k = (0, 0.5, 1) (3 valleys, 0.10 eV higher). Here k is in the reciprocal axes of the conventional cell. Valleys with a barrier of under 15 meV between them count as one.", "The highest power factor is sought among the dopings of 10¹⁷ to 10²¹ per cm³ that give the coefficient the carriers' own sign, and leave the Fermi level within 0.5 eV of the gap. At 300, 600 and 900 K it is still rising at one of those limits."], "on_the_method": {"known_error": "In our only tests with gaps over 1 eV in r²SCAN, on three oxides and TiCoSb, whose gaps reach 2.2 eV, it fell short of all 14 measured coefficients, typically by a third."}}, "run_times": {"this_property": ["r²SCAN+SOC single point with band energies, 2 runs (8 atoms, 98 k-points): 10 s (bands at 60 k-points) and 10 s (bands at 40 k-points) on 16 vCPUs (AMD EPYC).", "r²SCAN+SOC single point with band energies, 2 runs (8 atoms, 98 k-points): 12 s (bands at 4 k-points) and 14 s (bands at 10 k-points) on 4 vCPUs (AMD EPYC).", "Gaussian-process model of a hybrid's correction to the bands, 3 runs: 1 s each on 4 vCPUs (Intel Xeon), summing to 3 s.", "HSE06+SOC single point with band energies, 2 runs (8 atoms, 50 k-points, light settings): 50 s (bands at 19 k-points) and 64 s (bands at 24 k-points) on 16 vCPUs (AMD EPYC).", "BoltzTraP2, band interpolation and Boltzmann transport (8 atoms, 5 bands, 60 irreducible k-points): 5 s on 4 vCPUs (Intel Xeon).", "BoltzTraP2, band interpolation and search for valleys (8 atoms, 5 bands, 60 irreducible k-points): 2 s on 4 vCPUs (Intel Xeon).", "Together these used 38 vCPU-minutes."]}}